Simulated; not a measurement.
{"formula": "Sb2Te2Se", "space_group": "R-3m", "property": "point defect", "of": {"defect": "Pr on Sb's site"}, "method": {"name": "HSE06 supercell at one k-point, with the atoms held where r²SCAN+rVV10 left them after a search in PBEsol, and corrected for its size, with the 4f electrons of Pr held in the core, as many as Pr³⁺ has", "program": "VASP 6.6.1, with our DFT code for the band gap and the permittivities, and pydefect 0.10.1 for the correction", "known_error": "This sort of defect wasn't checked systematically, but donors' levels deeper than 0.1 eV were 0.3 eV from measured ones on average, and anion vacancies' 0.5 eV; any level at which the 4f shell of Pr gains or loses an electron is missing, and so is any charge that needs one."}, "notes": ["The 4f electrons of Pr are held in the core, so any band edge, level or trapping that they would bring is left out.", "An electron that might trap itself beside it wasn't sought. Only the nearest neighbours are listed, so longer bonds may be left out.", "The remaining notes are on the crystal's structure and ground state.", "The ground state's two gaps alone don't show whether spin–orbit coupling has inverted the bands.", "Without spin–orbit coupling, a narrow gap in r²SCAN+rVV10 of a compound of Sb, Te, Hg or Tl can be too wide as well as too narrow.", "With spin–orbit coupling a gap in r²SCAN+rVV10 is usually too narrow, unless the bands are inverted, so it needn't be nearer the real one than the gap without."], "caution": "Some of these results are doubtful; see the notes after them.", "structure": {"cell": {"a": 4.199, "c": 30.499}, "sites": [["Sb", "6c", 0, 0, 0.3919], ["Te", "6c", 0, 0, 0.218], ["Se", "3a", 0, 0, 0]], "relaxed_in": "r²SCAN+rVV10", "starting_structure": "a measured one from the Crystallography Open Database"}, "values": {"host_band_gap_eV": 0.35, "stable_charges": [0], "transition_levels": []}, "ground_state": {"method": "r²SCAN+rVV10", "program": "our DFT code", "energy_above_hull_meV_per_atom": 0, "magnetic_order": "none"}, "notes_on_the_results": {"notes": ["Charges from +2 to −2 were calculated, in a supercell of 50 atoms whose images lie 11.1 Å apart. There, at one mean-value k-point, away from Γ, VASP relaxed 13 defect structures with PBEsol, and then, with r²SCAN+rVV10, the best at each charge that the defect held. A relaxation stops, often at its first step in the second functional, once it is predicted to gain under 4 meV more in the first or 8 meV in the second, and that gain is counted. One that runs out of steps may have up to 50 meV left. The size correction (after Kumagai and Oba) uses a static permittivity of 20 to 151 by axis, from our DFT code's perturbation theory with r²SCAN. That functional gives this crystal a direct gap of only 0.21 eV, so the permittivity is a rough one, from a coarse k-mesh that avoids the points of high symmetry.", "VASP then ran HSE06 on one of the defect's structures and on the perfect cell, with the atoms held. Those are the states that were stable in r²SCAN or might become so, and the hybrid hasn't tested any other charge. The valence-band top is the perfect cell's highest level, moved by r²SCAN's step from its k-point to the true top, and the gap of 0.3 eV is HSE06's by our DFT code. These values leave out spin–orbit coupling, which narrows the ground state's gap by 0.11 eV.", "The defect is neutral at every Fermi level, with no level found in the gap. No positive state was found to be stable in the gap. No negative state was found to be stable in the gap.", "Counting from the valence-band top, the study from r²SCAN+rVV10's energies, in the same gap, has no level in the gap.", "At a charge of 0, it has 3 Se at 2.95 Å and 3 Te at 3.18 Å, where Sb had 3 Te at 2.98 Å and 3 Se at 3.01 Å.", "The remaining notes are on the crystal's structure and ground state.", "Learned potentials relaxed some other structures of this formula and put them higher, and DFT didn't calculate them, so one may still be lower."]}, "run_times": {"this_property": ["Our DFT code, r²SCAN single point, 2 runs (5 atoms): 6 s (100 k-points) and 8 s (338 k-points) on 4 vCPUs (AMD EPYC).", "Our DFT code, r²SCAN single point with band energies, 4 runs (5 atoms): from 3 s (121 k-points, bands at 4 k-points) to 10 s (169 k-points, bands at 88 k-points) on 4 vCPUs (AMD EPYC), summing to 22 s.", "Our DFT code, HSE06 single point with band energies, 4 runs (5 atoms, 100 k-points): from 37 s (bands at 3 k-points) to 56 s (bands at 4 k-points) on 16 vCPUs (AMD EPYC), summing to 3.1 min.", "Our DFT code, r²SCAN DFPT permittivity and Born charges with their ground state (5 atoms, 64 k-points): 3.5 min on 4 vCPUs (AMD EPYC).", "Our DFT code, r²SCAN DFPT Γ-point phonons with their ground state (5 atoms, 64 k-points): 4.2 min on 4 vCPUs (AMD EPYC).", "pydefect, finite-size charge corrections, 12 runs: 2 to 3 s each on 4 vCPUs (AMD EPYC), summing to 26 s.", "Its runs, timed or not, include those on the perfect crystal, and the semilocal search for the defect's structures."]}}